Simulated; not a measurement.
{"property": "core-level binding energies and their shifts (XPS)", "surface": "bare C54-TiSi₂(001)", "species": "RuCp2 (bis(cyclopentadienyl)ruthenium), adsorbed whole. Its Ru is bonded to 2 Si and 2 Ti of the surface; 2 of its C are each bonded to 1 Ti of the surface; 1 of its C is bonded to 1 Si of the surface. Within the adsorbate 6 Ru–C bonds opened. Within the slab 1 Si–Si bond opened and 1 Si–Si bond formed.", "structure_from": "r²SCAN+rVV10 in our DFT code relaxed it, after a search with a learned potential. It's the lowest structure found in which the adsorbate stays whole, and its reactions, which may lead lower, weren't searched for. In that functional it lies at -2.59 eV from the clean slab and the free adsorbate.", "series": ["Core levels after adsorption of the compounds MCp2 on bare C54-TiSi₂(001), changing the central atom M", "Core levels after adsorption of RuCp2 on bare silicides and aluminides, changing the compound"], "slab": "The slab was cut from the bulk crystal, with 4 atomic layers. The lowest 2 are held at the bulk's places. Here its cell has 32 Ti, 64 Si, Ru, 10 C and 10 H in all, on 1.57 nm², which makes 0.64 of the added species per nm². This four-layer slab takes a slight (2×1) distortion, which is calculated and not a measured one. The clean face is metastable, as a rearranged form of a slab of 96 atoms lies about 1.1 eV lower in r²SCAN+rVV10.", "definition": "A binding energy is the energy that takes one electron out of that atom's core shell, with the other electrons relaxed and the nuclei held, as in the main line of an X-ray photoelectron spectrum (XPS). It counts from the Fermi level. For a shift from a gas, the clean face's work function is added. A shift is this line less the other, so that a positive one is a higher binding energy. Its initial-state part is the change in the depth of the shell's Kohn–Sham level without a hole, and its final-state part is the rest, which is negative where the hole is better screened. Satellites, multiplets and vibrations are left out.", "method": "Plane-wave PAW DFT in VASP 6.6.1, in r²SCAN, RPBE and PBEsol, all on that one structure, with a cutoff of 450 eV, real-space projectors, Gaussian smearing of 0.15 eV, a Γ-centred 3×3 mesh, and the Coulomb kernel cut off across the vacuum. The PAW files are Ti_sv, Si_GW, Ru, C and H. Each energy is the difference of two self-consistent total energies, with and without the hole (ΔSCF). The hole is spherical and has no spin, and the rest of the core is frozen. The runs have no spin. The electron goes to the Fermi level. Our own classical correction, for a charge and its mirror image with the calculated dipole, takes out the repulsion of the hole's periodic images. Charges are Bader's, from critic2, and count the hole's own. They're only a rough guide to a shift, since a hole makes its atom's basin swell, and the border between two atoms of one element moves easily. So a species' gain of Bader electrons overstates what the hole draws from the slab, most of all where its atom is bonded to the surface. A bond here is a distance within about 0.4 Å of the sum of two covalent radii.", "scale": "The calculation gives only differences, so each functional is made to match one measured line of each element, which no shift depends on: Ru 3d5/2 at 280 eV from the Fermi level in ruthenium (as given by the X-Ray Data Booklet); C 1s at 290.84 eV in CH4 gas (as given by Wang and Chong, 2025); Ti 2p3/2 at 453.8 eV from the Fermi level in titanium (as given by the X-Ray Data Booklet); Si 2p3/2 at 107.1 eV in SiH4 gas (our estimate from the 107.3 eV that Ozaki et al., 2016 give for Si 2p, which we take for the doublet's centre).", "known_errors": "Our lab check was on faces of metals, clean and with atoms or small molecules. r²SCAN missed 19 measured shifts of the substrate's own top atoms by 0.07 eV on average, or 20% of their mean size (RPBE by 0.06 eV and PBEsol by 0.06 eV), and by 0.1 at most, and had the right sign in 15 of the 15 of 0.2 eV or more. It missed 34 binding energies by 0.20 eV on average, or 0.05% (RPBE by 0.26 eV and PBEsol by 0.27 eV), and by 0.7 at most. In a change of those from one species or surface to another it missed by 0.29 eV, or 23% of the changes' mean size. That met our own marks. It had no case like this one, with such a species on this sort of substrate, so these values' errors may be larger. A transition metal's own line in a compound is less sure: r²SCAN missed 6 measured shifts of Ti, Cr, Fe and Co between gases by 0.45 eV on average, or 18% (HSE06 by 0.30 eV). The scale of Ru and Ti is set in a metallic crystal, and carries over to other materials less well. On such scales r²SCAN's binding energies of gases were off from measurements by -0.1 to +0.1 eV for Sn, -1.2 to -0.3 eV for Ti, -1.1 to -0.3 eV for Cr, +0.3 to +0.4 eV for Fe and +0.2 to +0.9 eV for Co (at most 0.3%), and no other element was tested. A distance between such a line and another element's has that error too, and shifts between like compounds should be surer. On the molecules by which we chose the PAW files, r²SCAN's shifts differed on average from those of all-electron PySCF, whose whole core relaxes, by 0.34 eV for Ru (5%; 3 molecules; 0.07 eV in the final-state part alone), 0.05 eV for C (1%; 10 molecules; 0.03 eV in the final-state part alone), 0.09 eV for Ti (3%; 3 molecules; 0.10 eV in the final-state part alone) and 0.18 eV for Si (7%; 6 molecules; 0.11 eV in the final-state part alone). In tests on Al, Cu or Ru, a line moved by 0.02 eV on average and 0.07 at most with the holes twice as far apart, at the same coverage (6 holes, in PBEsol); by 0.01 eV on average and 0.02 at most with a finer k-mesh (6 holes, in PBEsol); by 0.04 eV on average and 0.14 at most with a cutoff of 600 eV and exact projectors (6 holes, in r²SCAN). At the top of a tall species the holes' distance moved one by 0.11 eV. No thicker slab of a metal was tested. No shift of a surface species from a free molecule was checked against measurements, and such a one also has the error of the face's vacuum level. The lines are for this coverage, and include the field of the species in the other cells. In three PBEsol tests outside metals, a quarter of the coverage moved a line by 0.14 to 0.37 eV, or 14 to 27% of the species' change to the vacuum level. A line also depends on its structure: bonds 0.02 Å shorter moved one molecule's Hf 4f by 0.22 eV.", "doubts_on_the_structure": ["It counts as whole, but has 6 Ru–C bonds stretched by over 18%, and so has gone part of the way to a reaction."], "substrate": {"about": "Its own lines are of a hole in a supercell of 108 atoms of the bulk crystal, at the slab's calculated lattice. The scales' crystals have lattices of their own, so even a pure metal's line can differ a little from the one that sets its scale.", "binding_energy_eV": {"Ti 2p3/2": {"r²SCAN": 453.35, "RPBE": 453.39, "PBEsol": 453.36}, "Si 2p3/2": {"r²SCAN": 98.97, "RPBE": 99.08, "PBEsol": 99.16}}, "clean_face's_work_function_eV": {"r²SCAN": 3.76, "RPBE": 3.66, "PBEsol": 3.84}, "work_function_with_the_species_in_r²SCAN_eV": 3.71}, "lines": [{"line": "Ru 3d5/2", "atom": "Ru1", "which_is": "Ru in RuCp2, bonded to 4 C, and to 2 Si and 2 Ti of the surface", "atoms_like_it_with_itself": 1, "bond_lengths_ang": {"C": [2.16, 2.23, 2.39, 2.5], "surface Si": [2.27, 2.29], "surface Ti": [2.65, 3.01]}, "height_over_the_clean_face's_outermost_heavy_atom_ang": 1.7, "binding_energy_eV": {"r²SCAN": 279.25, "RPBE": 279.24, "PBEsol": 279.2}, "shifts": [{"from": "free RuCp2's Ru bonded to 10 C", "eV": {"r²SCAN": -2.76, "RPBE": -2.76, "PBEsol": -2.67}, "initial-state_part_in_r²SCAN_eV": 0.21, "final-state_part_in_r²SCAN_eV": -2.97}], "in_r²SCAN": {"bader_charge_without_and_with_the_hole_e": [-0.64, -0.8], "species'_gain_of_bader_electrons_with_the_hole": 0.97, "correction_for_the_hole's_images_already_included_eV": 0.0}}, {"line": "C 1s", "atom": "C2", "which_is": "C in RuCp2, bonded to H and 2 C, and to Si of the surface", "atoms_like_it_with_itself": 1, "bond_lengths_ang": {"H": [1.11], "C": [1.48, 1.53], "surface Si": [1.97]}, "height_over_the_clean_face's_outermost_heavy_atom_ang": 2.0, "binding_energy_eV": {"r²SCAN": 284.18, "RPBE": 284.2, "PBEsol": 284.3}, "shifts": [{"from": "free RuCp2's C bonded to H, 2 C and Ru", "eV": {"r²SCAN": -2.14, "RPBE": -2.16, "PBEsol": -2.08}, "initial-state_part_in_r²SCAN_eV": 0.12, "final-state_part_in_r²SCAN_eV": -2.26}], "in_r²SCAN": {"bader_charge_without_and_with_the_hole_e": [-0.56, -1.29], "species'_gain_of_bader_electrons_with_the_hole": 0.66, "correction_for_the_hole's_images_already_included_eV": -0.01}}, {"line": "C 1s", "atom": "C3", "which_is": "C in RuCp2, bonded to H, 2 C and Ru, and to Ti of the surface", "atoms_like_it_with_itself": 1, "bond_lengths_ang": {"H": [1.1], "C": [1.45, 1.53], "Ru": [2.23], "surface Ti": [2.37]}, "height_over_the_clean_face's_outermost_heavy_atom_ang": 2.2, "binding_energy_eV": {"r²SCAN": 284.4, "RPBE": 284.41, "PBEsol": 284.54}, "shifts": [{"from": "free RuCp2's C bonded to H, 2 C and Ru", "eV": {"r²SCAN": -1.93, "RPBE": -1.95, "PBEsol": -1.83}, "initial-state_part_in_r²SCAN_eV": 0.49, "final-state_part_in_r²SCAN_eV": -2.42}], "in_r²SCAN": {"bader_charge_without_and_with_the_hole_e": [-0.32, -1.2], "species'_gain_of_bader_electrons_with_the_hole": 0.73, "correction_for_the_hole's_images_already_included_eV": -0.01}}, {"line": "C 1s", "atom": "C4", "which_is": "C in RuCp2, bonded to H and 2 C, and to Ti of the surface", "atoms_like_it_with_itself": 1, "bond_lengths_ang": {"H": [1.08], "C": [1.43, 1.44], "surface Ti": [2.36]}, "height_over_the_clean_face's_outermost_heavy_atom_ang": 2.4, "binding_energy_eV": {"r²SCAN": 283.69, "RPBE": 283.68, "PBEsol": 283.79}, "shifts": [{"from": "free RuCp2's C bonded to H, 2 C and Ru", "eV": {"r²SCAN": -2.63, "RPBE": -2.67, "PBEsol": -2.58}, "initial-state_part_in_r²SCAN_eV": -0.43, "final-state_part_in_r²SCAN_eV": -2.2}], "in_r²SCAN": {"bader_charge_without_and_with_the_hole_e": [-0.31, -1.32], "species'_gain_of_bader_electrons_with_the_hole": 0.65, "correction_for_the_hole's_images_already_included_eV": -0.01}}, {"line": "C 1s", "atom": "C5", "which_is": "C in RuCp2, bonded to H, 2 C and Ru", "atoms_like_it_with_itself": 3, "bond_lengths_ang": {"H": [1.08], "C": [1.43, 1.44], "Ru": [2.39]}, "height_over_the_clean_face's_outermost_heavy_atom_ang": 2.9, "binding_energy_eV": {"r²SCAN": 284.2, "RPBE": 284.19, "PBEsol": 284.29}, "shifts": [{"from": "free RuCp2's C bonded to H, 2 C and Ru", "eV": {"r²SCAN": -2.12, "RPBE": -2.17, "PBEsol": -2.09}, "initial-state_part_in_r²SCAN_eV": 0.06, "final-state_part_in_r²SCAN_eV": -2.18}], "in_r²SCAN": {"bader_charge_without_and_with_the_hole_e": [-0.16, -1.26], "species'_gain_of_bader_electrons_with_the_hole": 0.68, "range_of_the_like_atoms'_initial-state_shifts_from_this_one_eV": [-0.25, 0.09], "correction_for_the_hole's_images_already_included_eV": -0.01}}, {"line": "C 1s", "atom": "C6", "which_is": "C in RuCp2, bonded to H and 2 C", "atoms_like_it_with_itself": 4, "bond_lengths_ang": {"H": [1.08], "C": [1.39, 1.43]}, "height_over_the_clean_face's_outermost_heavy_atom_ang": 2.5, "binding_energy_eV": {"r²SCAN": 283.97, "RPBE": 283.93, "PBEsol": 284.03}, "shifts": [{"from": "free RuCp2's C bonded to H, 2 C and Ru", "eV": {"r²SCAN": -2.36, "RPBE": -2.42, "PBEsol": -2.34}, "initial-state_part_in_r²SCAN_eV": -0.08, "final-state_part_in_r²SCAN_eV": -2.28}], "in_r²SCAN": {"bader_charge_without_and_with_the_hole_e": [-0.21, -1.24], "species'_gain_of_bader_electrons_with_the_hole": 0.62, "range_of_the_like_atoms'_initial-state_shifts_from_this_one_eV": [-0.35, 0.16], "correction_for_the_hole's_images_already_included_eV": -0.01}}, {"line": "Ti 2p3/2", "atom": "Ti7", "which_is": "surface Ti bonded to 8 Si, and to C and Ru of the species", "atoms_like_it_with_itself": 2, "bond_lengths_ang": {"Si": "2.56 to 3.03", "species C": [2.37], "species Ru": [2.65]}, "height_over_the_clean_face's_outermost_heavy_atom_ang": 0.0, "binding_energy_eV": {"r²SCAN": 453.99, "RPBE": 453.99, "PBEsol": 453.97}, "shifts": [{"from": "the substrate's own line", "eV": {"r²SCAN": 0.64, "RPBE": 0.6, "PBEsol": 0.61}, "initial-state_part_in_r²SCAN_eV": 0.89, "final-state_part_in_r²SCAN_eV": -0.25}], "in_r²SCAN": {"bader_charge_without_and_with_the_hole_e": [1.32, 0.91], "range_of_the_like_atoms'_initial-state_shifts_from_this_one_eV": [0.0, 0.3], "correction_for_the_hole's_images_already_included_eV": 0.0}}, {"line": "Si 2p3/2", "atom": "Si8", "which_is": "surface Si bonded to 2 Si and 4 Ti, and to Ru of the species", "atoms_like_it_with_itself": 1, "bond_lengths_ang": {"Si": [2.51, 2.53], "Ti": [2.61, 2.7, 2.71, 2.79], "species Ru": [2.29]}, "height_over_the_clean_face's_outermost_heavy_atom_ang": 0.0, "binding_energy_eV": {"r²SCAN": 99.01, "RPBE": 99.11, "PBEsol": 99.2}, "shifts": [{"from": "the substrate's own line", "eV": {"r²SCAN": 0.03, "RPBE": 0.03, "PBEsol": 0.05}, "initial-state_part_in_r²SCAN_eV": 0.0, "final-state_part_in_r²SCAN_eV": 0.03}], "in_r²SCAN": {"bader_charge_without_and_with_the_hole_e": [-0.13, -0.9], "correction_for_the_hole's_images_already_included_eV": 0.0}}, {"line": "Si 2p3/2", "atom": "Si9", "which_is": "surface Si bonded to Si and 4 Ti, and to C of the species", "atoms_like_it_with_itself": 1, "bond_lengths_ang": {"Si": [2.51], "Ti": [2.63, 2.69, 2.85, 2.96], "species C": [1.97]}, "height_over_the_clean_face's_outermost_heavy_atom_ang": 0.1, "binding_energy_eV": {"r²SCAN": 99.26, "RPBE": 99.36, "PBEsol": 99.45}, "shifts": [{"from": "the substrate's own line", "eV": {"r²SCAN": 0.29, "RPBE": 0.28, "PBEsol": 0.29}, "initial-state_part_in_r²SCAN_eV": 0.28, "final-state_part_in_r²SCAN_eV": 0.01}], "in_r²SCAN": {"bader_charge_without_and_with_the_hole_e": [0.16, -0.56], "correction_for_the_hole's_images_already_included_eV": 0.0}}, {"line": "Si 2p3/2", "atom": "Si10", "which_is": "surface Si bonded to 4 Ti and Si, and to Ru of the species", "atoms_like_it_with_itself": 1, "bond_lengths_ang": {"Ti": [2.53, 2.62, 2.82, 2.87], "Si": [2.57], "species Ru": [2.27]}, "height_over_the_clean_face's_outermost_heavy_atom_ang": 0.0, "binding_energy_eV": {"r²SCAN": 99.01, "RPBE": 99.11, "PBEsol": 99.21}, "shifts": [{"from": "the substrate's own line", "eV": {"r²SCAN": 0.04, "RPBE": 0.03, "PBEsol": 0.05}, "initial-state_part_in_r²SCAN_eV": -0.03, "final-state_part_in_r²SCAN_eV": 0.07}], "in_r²SCAN": {"bader_charge_without_and_with_the_hole_e": [-0.03, -0.81], "correction_for_the_hole's_images_already_included_eV": 0.0}}], "agreement_of_the_functionals": {"shifts_whose_sign_they_agree_on": 8, "shifts_whose_sign_they_disagree_on": 0, "other_shifts_within_0.1_eV_of_zero_in_one_or_more": 2, "their_mean_span": "0.06 eV, or 4% of the shifts' mean size"}, "clean_face's_top_atoms'_binding_energies_in_r²SCAN_eV": ["Si bonded to 2 Si and 4 Ti, 0.1 Å deep: 99.04", "Ti bonded to 8 Si, 0.1 Å deep: 453.74", "Ti bonded to 10 Si, 2.2 Å deep: 453.35", "Ti bonded to 10 Si, 2.1 Å deep: 453.68", "Si bonded to 2 Si and 5 Ti, 2.2 Å deep: 99.11"], "structure": {"about": "In Å, with z along the outward normal. The atoms with lines are numbered, and the rest of the species and the slab's nearest atoms follow.", "cell_ang": [[12.547, 0.0, 0.0], [-1.763, 12.492, 0.0], [0.0, 0.0, 22.0]], "atoms": ["Ru1 0.00 0.00 0.00", "C2 -3.21 -0.09 0.34", "C3 -2.00 0.82 0.53", "C4 2.76 -1.85 0.74", "C5 1.54 -1.31 1.28", "C6 3.76 -0.83 0.89", "Ti7 -1.43 1.46 -1.68", "Si8 1.31 0.96 -1.62", "Si9 -3.37 -0.78 -1.50", "Si10 -0.81 -1.29 -1.68", "C -1.91 -0.88 2.11", "C -3.00 -1.15 1.35", "C -1.28 0.36 1.70", "H -1.55 -1.50 2.93", "H -3.64 -2.02 1.45", "H -4.14 0.48 0.53", "H -2.16 1.91 0.41", "H -0.81 1.03 2.41", "C 1.82 0.02 1.72", "C 3.18 0.30 1.46", "H 2.98 -2.91 0.72", "H 0.71 -1.93 1.59", "H 1.19 0.62 2.35", "H 3.68 1.23 1.67", "H 4.81 -0.96 0.68", "Ti 2.03 -1.65 -1.49", "Si -5.19 -2.49 -1.70", "Si 3.80 0.71 -1.75", "Ti -0.20 -2.45 -3.85", "Si 1.59 -0.35 -3.77", "Si -1.02 0.12 -3.82", "Si -2.00 2.76 -3.84", "Ti 0.71 2.26 -3.80", "Ti -2.53 -3.25 -1.80", "Si -2.34 3.94 -1.72", "Si -2.91 -1.91 -3.87", "Ti -3.79 0.67 -3.74", "Ti 2.92 3.12 -1.72", "Si 0.31 -3.77 -1.72", "Si 0.22 3.70 -1.75", "Si 2.97 -4.40 -1.66", "Ti -6.11 -0.05 -1.83", "Si -7.72 -2.42 -1.80", "Si -4.38 2.14 -1.80", "Si 3.39 1.78 -3.87", "Si -5.57 -1.40 -3.86"]}, "run_times": ["the ground state of a slab in VASP, in PBEsol and then RPBE and then r²SCAN (117 atoms): 3,389 s on 16 vCPUs (AMD EPYC).", "a core hole of a slab in VASP, in PBEsol and then RPBE and then r²SCAN, 10 runs (117 atoms): 2,802 to 6,648 s each on 16 vCPUs (AMD EPYC, Intel Xeon)."]}